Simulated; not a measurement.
{"formula": "Cs2PuI2Br4", "space_group": "C2/m", "property": "electric field gradients and quadrupole couplings", "method": {"name": "r²SCAN+U (U = 1 eV on Pu)", "program": "dft", "known_error": "In our tests on 74 crystals, none a known magnet or with a U, 83 quadrupole couplings lay typically 10% from the measured ones, but small ones can be far off, and in four salts with nearly degenerate d orbitals Fe's Mössbauer splittings were mostly 1.6 to 3 times too large."}, "notes": ["The gradients are for atoms at rest. Vzz is the tensor's principal value of largest size. A coupling is the size of eQVzz/h, for the isotope's tabulated quadrupole moment Q (Stone, IAEA, INDC(NDS)-0833, 2021).", "Spin–orbit coupling is left out, which can move the gradients at and beside Pu and I. In our tests it moved some heavy elements' by next to nothing, and Bi's in Bi₂Se₃ by over half.", "The gradients are those of the magnetic state, whose order, uneven filling of the orbitals or slight distortion can give a site a gradient or an asymmetry that the structure's symmetry forbids. Where it makes a site's atoms differ, the largest is given. An NQR line leaves out the hyperfine field of that order, which would split it.", "The remaining notes are on the crystal's structure and ground state.", "r²SCAN+U can choose the wrong magnetic order, or give one to a crystal that really has none."], "caution": "The crystal's structure or ground state is in some doubt; see the notes after the results.", "structure": {"cell": {"a": 13.942, "b": 8.097, "c": 8.16, "beta": 124.23}, "sites": [["Cs", "4i", 0.2456, 0, 0.732], ["Pu", "2a", 0, 0, 0], ["I", "4i", 0.2606, 0, 0.2395], ["Br", "8j", 0.0128, 0.2377, 0.2542]], "relaxed_in": "r²SCAN+U (U = 1 eV on Pu)", "starting_structure": "a calculated one from the Alexandria database"}, "values": {"sites": {"Cs": {"Vzz_1e21_V_per_m2": 0.97, "asymmetry": 0.4, "isotope": "133Cs", "quadrupole_coupling_size_MHz": 0.08, "highest_NQR_line_MHz": 0.017}, "Pu": {"Vzz_1e21_V_per_m2": null}, "I": {"Vzz_1e21_V_per_m2": 18.1, "asymmetry": 0.09, "isotope": "127I", "quadrupole_coupling_size_MHz": 302, "highest_NQR_line_MHz": 90.3}, "Br": {"Vzz_1e21_V_per_m2": 9.06, "asymmetry": 0.16, "Vzz_axis": "towards a neighbouring Pu", "isotope": "79Br", "quadrupole_coupling_size_MHz": 67.7, "highest_NQR_line_MHz": 34.0}}}, "ground_state": {"method": "r²SCAN+U", "program": "dft", "energy_above_hull_meV_per_atom": 31, "magnetic_order": "antiferromagnetic"}, "notes_on_the_results": {"notes": ["In 10²¹ V/m², Vzz comes out as −23.5 (asymmetry 0.75) at Pu. That isn't given as a value, since the f shell may be partly filled, and this calculation can't be relied on for which of its orbitals are filled.", "By Löwdin's projections, Br's p orbital along the axis of Vzz holds 1.71 electrons, and the two across it 1.80 each on average. These counts move charge from anions to cations, so they compare only between sites with like neighbours, and to about 0.03 electron. In our tests an imbalance of under 0.2 electron followed the gradient poorly.", "The remaining notes are on the crystal's structure and ground state.", "The crystal's relaxation began in space group I4/mmm with 9 atoms in the primitive cell, and didn't keep that symmetry.", "The ground state's moments on plutonium are the spins alone, without the orbital moments that spin–orbit coupling brings. The real moments on plutonium, and their order, may be quite different, or they may vanish.", "The electrons with a U may settle in several states, and this is the lowest that a search found in this cell. An order of f orbitals can distort a crystal far more here than it really does."]}, "run_times": {"this_property": ["r²SCAN+U single point with electric field gradients (18 atoms, 60 k-points, spin-polarised): 42 s on 16 vCPUs (AMD EPYC).", "r²SCAN+U single point (18 atoms, 60 k-points, spin-polarised): 48 s on 16 vCPUs (AMD EPYC).", "Together these used 24 vCPU-minutes."]}}